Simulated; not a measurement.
{"film": "amorphous In–Ga oxide (In:Ga = 3:1)", "defect": "an oxygen vacancy", "series": "Oxygen vacancies in amorphous In–Ga oxide (In:Ga = 3:1), from site to site", "method": "Plane-wave PAW DFT in our DFT code, at the one k-point (¼, ¼, ¼) and at the film's own fixed lattice. r²SCAN found the structures, with the middle of a smooth cutoff at 330 eV in the searches and then at 540 eV. HSE06, DD-PBE0 and HISS are single points at those structures, at 510 eV. DD-PBE0 has 1/ε∞ = 0.255 of exact exchange, by the film's calculated ε∞, and HISS is a double range-separated hybrid. An even number of electrons was relaxed without spin, and then tested for a lower magnetic state in r²SCAN, but in the hybrids only at saddles with a narrow gap. \"HSE06, relaxed\" is no single point, but has each structure converged again in HSE06. At each charge DFT relaxed starting structures about the site, and for a full shell that stayed there a learned potential proposed more. The lowest form at the site was taken, which needn't be the lowest in the cell. Where hops were searched, it then settled, step by step, into any lower minimum that it reaches with its electrons kept, either over less than 0.2 eV or, if that minimum is no hop away, by a way no higher than its lowest hop. Values are for the settled form unless they say otherwise. A vacancy lies at that O site of the perfect film which is left over when all O are matched to those by the least movement, so it can move while trapped electrons stay on some of the same metals. An ionised one often settles at another site, and its main level then includes that move. Annealing, which wasn't done, would let an ionised one find lower sites and the glass close up further about it, and so raise its levels. A formation energy has the Fermi level at the conduction edge, counts O from ½O₂ and H from ½H₂ at rest, and has Kumagai and Oba's correction for a charge's images. A level (q/q′) is the Fermi level at which those charges tie. Levels are counted from the same method's conduction edge in the perfect cell, with its atoms at rest, so a negative one is in the gap and a positive one in the band. That edge is at Γ, from a 2×2×2 mesh. Electrons that spread over more than a quarter of the atoms are the band's, and give no value. Atoms' shares and charges, lengths and harmonic wavenumbers are r²SCAN's. A free energy adds the ideal gas and three modes for each atom that comes or goes, and no other change in the film's vibrations or edges. To see whether the glass itself had relaxed, each full shell's form was undone, with any missing O put back in the best of up to 25 holes. A form one hop away wasn't, and may include such a gain. It's the end of one of the lowest few hops, and others may end lower. In, Ga and Zn count as bonded to O within 2.65, 2.35 and 2.5 Å, and to H within 2.45, 2.2 and 2.25. A bond to O is broken or made if it passes that by 0.15 Å on both sides. Coordinates are in Å from the O, the vacant site, the H or the middle of two H.", "film's_making": "The film is modelled by 8 cubic, periodic and stoichiometric cells of 180 atoms, with no surface and no hydrogen of their own. A learned potential cooled each from a melt, at 10 K/ps from 1,900 to 700 K, at no pressure. r²SCAN relaxed the cells to zero pressure, though a cube keeps a shear stress of about 1 GPa, and aged them: it put a vacancy (neutral, and +2) or a proton at each O, or a hydride beside each metal atom, relaxed, undid that and relaxed again, and kept any form that was over 0.04 eV lower with no O–O or metal–metal bond. A wider search can still find lower ones. A sputtered or ALD film isn't made so, and its structure may differ.", "known_errors": "At 34 sites r²SCAN's search was repeated with twice the effort and another seed. Of their 60 forms, 49 kept their energy within 0.05 eV. Seven came out lower, by up to 0.4 eV (about 30% of r²SCAN's gap), and four higher, by up to 0.75. Forms in five compositions were relaxed again in cells eight times as large, in r²SCAN at the lower cutoff and with no new search. Some bare vacancies then gave their electrons to the band, and fell by 0.4 to 1.5 eV (30% of r²SCAN's gap or more), so the small cell can hold forms that a film wouldn't. They were all three neutral ones whose filled level lay within 0.3 eV of the conduction edge, three of 13 from there to 0.7, and seven of nine at +1 within 0.6, but none of 13 deeper forms. With electrons kept at the defect, 39 levels moved by 0.05 eV (root mean square; 4% of that gap), and 81 formation energies by 0.06, but 20 others, in which more than five atoms move over 0.5 Å, by 0.18 (15%). At the same structures, 16 r²SCAN levels differed in VASP by 0.04 eV, and 40 formation energies by 0.07 (root mean squares; 3 and 5% of the gap). From each method's conduction edge, 29 levels lay on average 0.57 eV higher in r²SCAN than in the RPA with G₀W₀'s edge, and 0.40 higher in HSE06 (19 and 14% of G₀W₀'s gap). DD-PBE0's and HISS's differed from the RPA's by 2 and 5% of it (root mean squares), though their gaps are 17% wider. Where the ionised vacancy barely stays at its site, how far it settles depends on the search. ", "lab_check": "We found no measured thermodynamic level or formation energy of this defect in an amorphous film, so those and their trends with composition are unchecked. In crystalline ZnO, each method makes the vacancy deep, with no stable +1 charge, as is observed. Its filled level's depth there was 32% (1.0 eV) less than its absorption peak's energy in HSE06, which misses our bar of 0.8 eV, and 9 to 11% less in DD-PBE0 and HISS. With no bar set, 53 neutral vacancies' filled levels in amorphous InGaZnO₄ were compared with the mean optical depths of states in two sorts of transistor, which were put down to vacancies only by comparison with DFT. On average HSE06's were 17 and 31% too shallow, DD-PBE0's 36 and 13% too deep, and HISS's within 15%. HSE06's gap of amorphous InGaZnO₄ is 21% under measured ones, and DD-PBE0's and HISS's are 8 to 9% over.", "cell": {"atoms": "In54 Ga18 O108", "side_Å": 13.35, "film's_density_g/cm³": 6.51}, "site": "cell 3, site 144 (In2Ga), an O that was chosen at random, apart from its cell's others", "that_O_in_the_perfect_film": {"its_metals_(and_how_many_O_each_has)": "Ga at 1.82 Å (4 O), In at 2.23 Å (5 O), In at 2.24 Å (5 O)", "Bader_charge_e": -1.3, "electron's_potential_energy_over_the_mean_at_O_eV": -0.15, "atoms_within_3.5_Å_xyz": "O 0.00 0.00 0.00; Ga 1.70 -0.54 0.33; In -0.82 -0.25 -2.05; In -1.01 0.70 1.87; O -1.91 2.00 0.42; Ga -0.72 2.82 -0.75; O -2.66 -1.03 -1.07; O 1.73 -2.22 1.29; O -0.83 1.87 -2.34; O 2.71 -1.09 -1.12; O 2.81 0.44 1.44; O -2.76 -0.46 1.75; O 0.38 0.16 3.32; O 0.76 -1.00 -3.18; O 1.11 3.19 -0.60; O -0.03 -3.40 -0.68"}, "cell's_gap_eV": {"r²SCAN": 1.28, "HSE06": 2.26, "DD-PBE0": 3.0, "HISS": 3.2, "HSE06, relaxed": 2.31}, "calculated_static_permittivity_in_the_correction": 15.0, "charges": [{"charge": "+2", "starting_structures": "29, of which 6 went to another place or bonding", "has_settled_at_another_O_site": {"its_metals_(and_how_many_O_each_has)": "Ga at 1.86 Å (4 O), In at 2.15 Å (5 O), In at 2.26 Å (6 O), In at 2.55 Å (6 O)", "Bader_charge_e": -1.3, "electron's_potential_energy_over_the_mean_at_O_eV": -0.26}, "from_the_chosen_site_Å": 2.8, "film's_change": {"furthest_move": "O by 2.22 Å", "move_over_0.5_Å": "4 O, 1 In and 1 Ga", "bonds_broken": "3 In–O and 1 Ga–O", "bonds_made": "4 In–O and 2 Ga–O"}, "atoms_within_3.5_Å_xyz": "Ga 1.62 0.43 -1.17; O 0.33 1.84 -1.21; O 1.88 -1.21 -0.12; In 0.82 -1.28 1.76; O -2.35 0.02 0.52; O 0.22 0.50 2.50; In -1.95 -1.73 -0.60; In -1.37 1.62 1.86; O -0.72 -2.50 1.15; O 1.21 -0.39 -2.76; In -2.43 1.62 -1.07; O -2.16 -0.17 -2.28", "formation_energy_eV": {"r²SCAN": 3.23, "HSE06": 3.34, "DD-PBE0": 4.01, "HISS": 4.49, "HSE06, relaxed": 3.41}, "of_which_the_images'_correction_in_r²SCAN_eV": 0.34, "a_lower_form_one_hop_away": {"hop": "the vacancy moves", "barrier_in_r²SCAN_eV": 0.39, "formation_energy_eV": {"r²SCAN": 2.81, "HSE06": 2.84, "DD-PBE0": 3.5, "HISS": 3.83, "HSE06, relaxed": 2.9}}, "formation_energy_at_the_chosen_site,_before_it_settles_eV": {"r²SCAN": 3.46, "HSE06": 3.54, "DD-PBE0": 4.2, "HISS": 4.61, "HSE06, relaxed": 3.59}}, {"charge": "+1", "starting_structures": "4, of which 1 gave electrons to the conduction band", "trapped_electrons": {"of_the_highest_filled_level": "Ga with 3 O has 36% (and gains 0.56 e), In with 4 O has 4% (and gains 0.07 e)", "closest_of_those_metals": "Ga–In at 3.55 Å, against 3.36 in the perfect film"}, "film's_change": {"furthest_move": "In by 1.46 Å", "move_over_0.5_Å": "2 In and 1 O", "bonds_broken": "3 In–O", "bonds_made": "4 In–O"}, "trapped_electrons'_Kohn–Sham_level_eV": {"r²SCAN": -0.54, "HSE06": -1.01, "DD-PBE0": -1.7, "HISS": -1.61, "HSE06, relaxed": -1.05}, "formation_energy_eV": {"r²SCAN": 3.86, "HSE06": 3.69, "DD-PBE0": 4.03, "HISS": 4.2, "HSE06, relaxed": 3.74}, "of_which_the_images'_correction_in_r²SCAN_eV": 0.07}, {"charge": "0", "starting_structures": "34, of which 6 gave electrons to the conduction band", "trapped_electrons": {"of_the_highest_filled_level": "Ga with 3 O has 28% (and gains 0.82 e), In with 4 O has 11% (and gains 0.30 e)", "closest_of_those_metals": "Ga–In at 2.91 Å, against 3.36 in the perfect film"}, "film's_change": {"furthest_move": "In by 1.44 Å", "move_over_0.5_Å": "2 In and 1 O", "bonds_broken": "4 In–O", "bonds_made": "3 In–O"}, "atoms_within_3.5_Å_xyz": "Ga 1.47 -0.35 0.48; In -0.89 0.65 1.86; O -2.30 -0.75 -0.76; In -1.04 -0.44 -2.35; O -1.85 1.99 0.43; O 2.56 -0.90 -1.03; Ga -0.73 2.80 -0.80; O -0.86 1.76 -2.34; O 1.69 -2.16 1.35; O 2.84 0.44 1.55; O -2.60 -0.57 1.95; O -0.04 -3.34 -0.66; O 1.08 3.21 -0.63; O 0.65 -1.14 -3.22; O 0.39 0.15 3.47", "trapped_electrons'_Kohn–Sham_level_eV": {"r²SCAN": -0.6, "HSE06": -1.12, "DD-PBE0": -1.81, "HISS": -1.65, "HSE06, relaxed": -1.19}, "formation_energy_eV": {"r²SCAN": 3.74, "HSE06": 3.41, "DD-PBE0": 3.43, "HISS": 3.67, "HSE06, relaxed": 3.42}}], "level_(+2/0)_from_the_conduction_edge_eV": {"r²SCAN": 0.25, "HSE06": 0.03, "DD-PBE0": -0.29, "HISS": -0.41, "HSE06, relaxed": 0.0}, "that_level_with_the_lower_forms_one_hop_away_eV": {"r²SCAN": 0.47, "HSE06": 0.29, "DD-PBE0": -0.04, "HISS": -0.08, "HSE06, relaxed": 0.26}, "stable_charge_at_the_conduction_edge,_before_any_hop": {"r²SCAN": "+2", "HSE06": "+2", "DD-PBE0": "0", "HISS": "0", "HSE06, relaxed": "+2"}, "those_methods_agree_on_it": false, "levels_with_every_charge_at_the_chosen_site_eV": {"(+2/0)": {"r²SCAN": 0.14, "HSE06": -0.06, "DD-PBE0": -0.38, "HISS": -0.47, "HSE06, relaxed": -0.09}, "(+2/+1)": {"r²SCAN": 0.4, "HSE06": 0.15, "DD-PBE0": -0.17, "HISS": -0.41, "HSE06, relaxed": 0.14}, "(+1/0)": {"r²SCAN": -0.12, "HSE06": -0.28, "DD-PBE0": -0.6, "HISS": -0.53, "HSE06, relaxed": -0.32}}, "correlation_energy_U_there,_the_second_electron's_level_less_the_first's_eV": {"r²SCAN": -0.52, "HSE06": -0.43, "DD-PBE0": -0.43, "HISS": -0.12, "HSE06, relaxed": -0.46}, "notes": ["At charge +1, in r²SCAN, the highest filled level lies over the conduction edge or within 0.6 eV of it, so in a larger cell the band may take its electrons."], "note_on_the_runs": "A run of rough relaxations has up to four, with the time of all and the steps of the longest.", "run_times": ["rough r²SCAN relaxations of a search, in our DFT code, 20 runs (179 to 180 atoms): 38 to 450 s each on 8 vCPUs (AMD EPYC, Intel Xeon).", "relaxations with a learned potential, and not DFT, 2 runs (179 atoms): 8 to 11 s each on one shared H100.", "rough r²SCAN relaxations of a search, in our DFT code, 18 runs (179 to 180 atoms): 99 to 2,394 s each on 4 vCPUs (AMD EPYC, Intel Xeon).", "r²SCAN relaxation and single point, in our DFT code, 6 runs (179 to 180 atoms): 195 to 1,121 s each on 8 vCPUs (AMD EPYC, Intel Xeon).", "single points in HSE06, DD-PBE0, HISS, with the search for lower states, in our DFT code, 4 runs (179 atoms): 42 to 157 s each on one H100.", "HSE06 relaxation and single point, in our DFT code, 4 runs (179 atoms): 24 to 58 s each on one H100.", "the molecule O₂ in each method, in our DFT code (2 atoms): 43 s on one H200.", "r²SCAN force constants by finite differences, in our DFT code (180 atoms): 335 s on 8 vCPUs (Intel Xeon).", "single points in HSE06, DD-PBE0, HISS, with the search for lower states, in our DFT code (180 atoms): 824 s on 16 vCPUs (AMD EPYC).", "HSE06 relaxation and single point, in our DFT code (180 atoms): 433 s on 16 vCPUs (AMD EPYC).", "single points in r²SCAN, HSE06, DD-PBE0, HISS, with the search for lower states, in our DFT code (180 atoms): 4,662 s on 32 vCPUs (Intel Xeon).", "single points in HSE06, with the search for lower states, in our DFT code (180 atoms): 46 s on one H100."]}